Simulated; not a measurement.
{"material": "amorphous SiO₂/largely crystalline HfO₂ with an oxide layer of 50% Ce and 50% Te", "family": "dipole layers between amorphous silica and largely crystalline hafnia", "design": {"dopant": "Ce", "codopant": "Te", "share": 50}, "added_cations_1e14_per_cm2": {"Ce": 3.63, "Te": 3.63}, "method": "Learned potentials made this structure. NEP89 quenched the two films, and PET-MAD relaxed them, and then, with every mass set to 25 u, melted the middle of the stack at 5000 K, held it at 3200 K for 4.5 ps, cooled it to 1400 K in 9 ps and then to 100 K, and relaxed it. r²SCAN at 500 eV (PAW, Γ point, dipole correction) then relaxed it for up to 12 steps, towards 0.12 eV/Å. Atoms tagged 0 stayed where the potentials put them, and those tagged 2 moved as one body. The undoped stacks' and crystalline oxides' values were calculated beforehand in the DFT code, with the same PAW files. A threshold shift is the vacuum step of a blank, which is the same stack with a layer of HfO₂, less this stack's.", "check_against_measurements": "This method missed its check: for six elements, differences between mean shifts were 0.32 V off, where 0.25 was allowed and predicting no change gives 0.44. That supports a large change's direction, and not its size. The other quantities are unchecked. No measured shift was compared for Ce. No measured shift was compared for Te.", "limits": "There is no silicon channel, gate metal or fixed charge, and the layer was put at the interface by hand. The potentials have no explicit long-range electrostatics. PET-MAD's energies favour large dipoles more than r²SCAN's do, so it probably exaggerates differences between layers. The slab's free faces can set its gap. The melt's height is fixed by an assumed volume for each oxide, which the added thickness mostly repeats.", "note": "This is one small glass. Its step scatters from glass to glass by 0.6 to 1.2 V, depending on the layer, so only the mean of many is a prediction. A state's shares are as the DFT code divides it among the atoms, and another division would give other shares.", "zero_of_the_shifts": "The blank only adds HfO₂ to HfO₂, which should shift nothing, yet its vacuum step lies 0.26 ± 0.05 V from that of the stack with no layer, for an unknown cause. So the zero of these shifts is unsure by about that much, and those from the blank were mostly more negative than the measured ones.", "threshold_shift_of_all_cells_V": {"mean": -0.607, "standard_error": 0.07, "cells": 121, "mean_from_the_stack_with_no_layer": -0.352}, "r2SCAN": {"vacuum_step_hafnia_less_silica_eV": -0.569, "slab_gap_eV": 0.997, "highest_filled_state_shares": {"O": 0.82, "Si": 0.0, "Hf": 0.05, "Ce": 0.01, "Te": 0.13}, "lowest_empty_state_shares": {"O": 0.04, "Si": 0.0, "Hf": 0.0, "Ce": 0.95, "Te": 0.0}, "threshold_shift_V": -0.602, "largest_force_left_eV_per_angstrom": 0.294, "dopants": {"Ce": {"effective_coordination_number": 4.38, "oxygen_bond_angstrom": 2.187, "share_of_its_oxygens_on_Si": 0.12, "share_of_its_oxygens_on_Hf": 0.75}, "Te": {"effective_coordination_number": 3.18, "oxygen_bond_angstrom": 1.898, "share_of_its_oxygens_on_Si": 0.08, "share_of_its_oxygens_on_Hf": 0.75}}, "Si_O_Si_bridges": 46, "oxygens_on_one_Si": 4, "O_O_bonds": 0}, "structure_from_the_learned_potentials": {"cell_angstrom": [10.5, 10.5, 30.0], "elements": "O O O O O Si Si O O O O O O O Si O O Si O O O Si Si Si Si O O Si O O O Si O Si O O O O O O O Si O O O Si O Si O O Si Si O O Si O Si O O Si Si O O O Si O Si O O Si O Si Hf Hf Hf Hf Hf O O O O Hf O O Hf O Hf Hf Hf O O O O Hf O Hf O O O O O O O O O O O O O O O Hf Hf O Hf O Hf O O O Hf O Hf O O O O Hf O Hf O Hf Hf Hf O O O O O O O O O Hf O O Ce O O O O O Te O Te Te Ce O Ce O O O O O Te O O Ce", "tags": "111011110011111000011110100010110000011011011000010000010010110001100001212121212122212122111222111222212211211212212212111122111111212212212211111111111111111111111111", "positions_angstrom": [[3.811, 8.866, 12.42], [2.484, 7.679, 10.528], [2.239, 4.788, 10.119], [6.349, 4.383, 5.847], [6.89, 9.031, 9.274], [3.561, 7.407, 11.739], [1.955, 4.959, 11.716], [5.003, 6.855, 11.372], [3.03, 7.819, 6.199], [0.044, 4.913, 8.578], [10.461, 0.433, 9.827], [9.851, 6.002, 14.785], [8.061, 0.239, 10.783], [6.979, 5.158, 11.642], [2.902, 10.191, 12.032], [4.617, 9.996, 6.368], [5.6, 1.878, 5.853], [1.66, 4.864, 8.634], [2.139, 3.711, 7.602], [2.83, 6.167, 12.498], [9.55, 8.996, 13.569], [6.56, 3.575, 11.628], [2.483, 8.936, 9.488], [7.954, 4.515, 6.111], [6.536, 6.587, 11.032], [3.749, 8.804, 8.548], [10.024, 2.492, 7.533], [2.183, 3.877, 5.981], [6.474, 2.948, 10.114], [4.959, 3.397, 7.927], [1.493, 9.918, 12.74], [8.979, 2.307, 13.278], [3.728, 3.622, 5.551], [8.817, 10.15, 6.248], [9.662, 0.844, 5.516], [1.021, 2.878, 5.385], [1.15, 9.013, 8.546], [5.093, 3.343, 12.28], [6.596, 6.452, 9.422], [2.187, 6.271, 8.039], [0.473, 5.467, 12.023], [3.771, 2.558, 11.753], [5.723, 0.973, 8.326], [9.41, 8.574, 10.078], [2.692, 10.236, 10.418], [6.803, 7.678, 8.398], [1.872, 5.429, 5.572], [10.202, 9.527, 9.03], [5.679, 7.827, 7.229], [3.564, 1.105, 12.458], [5.149, 3.364, 6.299], [10.038, 2.383, 5.905], [9.385, 9.998, 7.749], [8.171, 4.303, 7.727], [5.798, 0.552, 6.744], [4.005, 2.281, 10.146], [9.48, 3.697, 8.475], [8.848, 3.365, 5.365], [9.829, 1.544, 12.116], [4.233, 8.568, 7.034], [7.918, 9.131, 10.527], [9.189, 2.799, 9.86], [7.244, 10.468, 6.364], [8.555, 5.945, 5.595], [9.135, 7.288, 6.314], [2.507, 3.495, 12.212], [5.292, 2.361, 9.134], [8.223, 7.359, 7.673], [0.26, 7.228, 6.492], [1.817, 6.752, 6.527], [8.934, 8.699, 5.513], [9.351, 1.313, 10.589], [0.894, 1.411, 24.199], [9.051, 1.704, 16.638], [3.489, 3.161, 23.114], [10.216, 8.209, 20.463], [8.737, 6.661, 23.09], [5.328, 0.602, 15.29], [2.372, 4.91, 22.818], [6.582, 0.933, 20.058], [7.617, 4.912, 22.806], [3.798, 4.596, 17.145], [4.86, 3.165, 24.587], [7.302, 10.155, 24.624], [6.154, 1.409, 24.21], [5.616, 8.13, 20.223], [3.49, 6.663, 23.111], [2.33, 4.656, 20.079], [8.735, 10.161, 23.09], [2.046, 3.159, 24.635], [4.126, 5.281, 19.0], [3.526, 8.302, 18.25], [0.931, 8.0, 17.672], [6.154, 4.911, 24.207], [10.104, 3.161, 24.566], [0.898, 4.908, 24.2], [7.207, 2.268, 17.174], [9.991, 3.538, 13.616], [9.044, 8.389, 18.69], [4.899, 1.417, 22.628], [4.899, 8.411, 22.627], [7.303, 6.661, 24.621], [2.045, 6.661, 24.627], [6.554, 4.357, 20.421], [7.618, 8.41, 22.803], [10.146, 1.414, 22.609], [8.756, 2.974, 20.969], [3.504, 3.157, 20.956], [10.147, 8.415, 22.611], [2.195, 3.818, 18.244], [2.862, 6.069, 16.29], [6.156, 8.408, 24.205], [2.708, 8.081, 16.466], [7.302, 3.162, 24.623], [0.898, 8.412, 24.198], [3.815, 2.659, 16.449], [3.487, 10.164, 23.11], [4.858, 10.164, 24.582], [7.431, 7.902, 11.537], [2.043, 10.162, 24.631], [5.506, 5.943, 20.247], [2.15, 10.228, 16.172], [10.25, 1.509, 20.434], [3.775, 10.295, 20.98], [10.105, 6.662, 24.565], [4.858, 6.663, 24.587], [3.503, 6.557, 20.977], [3.412, 8.489, 20.158], [6.385, 9.939, 17.324], [5.346, 1.48, 17.103], [1.299, 0.934, 19.392], [9.667, 4.864, 20.404], [8.735, 3.162, 23.091], [7.389, 2.919, 19.285], [2.371, 1.413, 22.816], [10.146, 4.909, 22.613], [0.54, 1.881, 16.033], [2.373, 8.415, 22.817], [4.897, 4.916, 22.628], [0.776, 6.043, 20.027], [10.102, 10.167, 24.564], [7.618, 1.41, 22.812], [9.188, 1.646, 18.701], [4.617, 1.543, 20.334], [9.197, 10.05, 20.835], [4.021, 0.726, 18.485], [0.072, 7.386, 13.137], [8.801, 1.356, 14.562], [0.704, 3.419, 20.473], [9.187, 3.72, 16.213], [1.128, 8.19, 14.952], [5.713, 4.965, 16.536], [7.28, 5.872, 17.018], [9.632, 10.072, 16.53], [0.128, 4.34, 15.21], [9.769, 8.18, 16.897], [2.096, 1.497, 17.581], [5.371, 2.792, 18.797], [7.038, 9.354, 19.446], [4.456, 8.464, 15.498], [7.082, 7.525, 16.092], [7.62, 2.827, 12.581], [8.87, 6.684, 20.986], [8.647, 4.458, 18.769], [6.101, 9.332, 15.434], [6.642, 6.596, 18.642], [1.489, 8.821, 20.32], [0.601, 10.396, 14.647]]}, "structure_after_r2SCAN": {"cell_angstrom": [10.5, 10.5, 30.0], "elements": "O O O O O Si Si O O O O O O O Si O O Si O O O Si Si Si Si O O Si O O O Si O Si O O O O O O O Si O O O Si O Si O O Si Si O O Si O Si O O Si Si O O O Si O Si O O Si O Si Hf Hf Hf Hf Hf O O O O Hf O O Hf O Hf Hf Hf O O O O Hf O Hf O O O O O O O O O O O O O O O Hf Hf O Hf O Hf O O O Hf O Hf O O O O Hf O Hf O Hf Hf Hf O O O O O O O O O Hf O O Ce O O O O O Te O Te Te Ce O Ce O O O O O Te O O Ce", "tags": "111011110011111000011110100010110000011011011000010000010010110001100001212121212122212122111222111222212211211212212212111122111111212212212211111111111111111111111111", "positions_angstrom": [[3.427, 8.743, 12.615], [2.45, 7.588, 10.484], [2.203, 4.73, 10.12], [6.349, 4.383, 5.847], [6.892, 9.034, 9.258], [3.409, 7.338, 11.781], [1.914, 4.807, 11.727], [4.942, 7.057, 11.42], [3.03, 7.819, 6.199], [0.044, 4.913, 8.578], [10.433, 0.433, 9.848], [9.342, 5.732, 14.983], [8.024, 0.235, 10.764], [6.847, 5.22, 11.649], [2.785, 10.198, 12.154], [4.617, 9.996, 6.368], [5.6, 1.878, 5.853], [1.66, 4.864, 8.634], [2.139, 3.711, 7.602], [2.856, 5.968, 12.434], [9.239, 8.818, 13.448], [6.447, 3.628, 11.606], [2.474, 8.891, 9.509], [7.954, 4.515, 6.111], [6.419, 6.646, 11.022], [3.749, 8.804, 8.548], [10.024, 2.492, 7.533], [2.183, 3.877, 5.981], [6.429, 2.984, 10.102], [4.959, 3.397, 7.927], [1.4, 10.377, 12.912], [8.757, 2.236, 13.296], [3.728, 3.622, 5.551], [8.817, 10.15, 6.248], [9.662, 0.844, 5.516], [1.021, 2.878, 5.385], [1.15, 9.013, 8.546], [4.977, 3.386, 12.225], [6.498, 6.468, 9.417], [2.187, 6.271, 8.039], [0.423, 5.283, 12.073], [3.737, 2.464, 11.713], [5.723, 0.973, 8.326], [9.39, 8.568, 10.053], [2.596, 10.13, 10.528], [6.803, 7.678, 8.398], [1.872, 5.429, 5.572], [10.202, 9.527, 9.03], [5.679, 7.827, 7.229], [3.736, 0.994, 12.392], [5.149, 3.364, 6.299], [10.038, 2.383, 5.905], [9.385, 9.998, 7.749], [8.171, 4.303, 7.727], [5.798, 0.552, 6.744], [3.974, 2.225, 10.099], [9.48, 3.697, 8.475], [8.848, 3.365, 5.365], [9.681, 1.56, 12.141], [4.233, 8.568, 7.034], [7.91, 9.129, 10.519], [9.169, 2.801, 9.85], [7.244, 10.468, 6.364], [8.555, 5.945, 5.595], [9.135, 7.288, 6.314], [2.406, 3.303, 12.149], [5.272, 2.352, 9.125], [8.223, 7.359, 7.673], [0.26, 7.228, 6.492], [1.817, 6.752, 6.527], [8.934, 8.699, 5.513], [9.31, 1.316, 10.589], [-0.078, 1.139, 24.167], [8.25, 1.426, 16.573], [2.517, 2.889, 23.082], [9.238, 7.952, 20.463], [7.765, 6.389, 23.059], [4.394, 0.149, 15.269], [1.4, 4.638, 22.787], [5.657, 0.596, 19.986], [6.645, 4.64, 22.774], [3.05, 4.167, 17.216], [3.888, 2.893, 24.556], [6.33, 9.883, 24.592], [5.182, 1.137, 24.178], [4.668, 7.83, 20.261], [2.518, 6.391, 23.08], [1.391, 4.344, 20.043], [7.763, 9.889, 23.058], [1.074, 2.887, 24.604], [3.24, 4.939, 19.052], [2.664, 7.943, 18.235], [0.031, 7.665, 17.353], [5.182, 4.639, 24.176], [9.132, 2.889, 24.534], [-0.074, 4.636, 24.169], [6.353, 1.868, 17.091], [9.795, 3.365, 13.852], [8.182, 8.125, 18.61], [3.927, 1.145, 22.597], [3.927, 8.139, 22.596], [6.331, 6.389, 24.59], [1.072, 6.389, 24.596], [5.529, 3.904, 20.418], [6.646, 8.138, 22.772], [9.174, 1.142, 22.578], [7.802, 2.691, 20.925], [2.566, 2.849, 20.926], [9.175, 8.143, 22.579], [1.353, 3.451, 18.241], [2.105, 5.635, 16.318], [5.184, 8.136, 24.174], [1.93, 7.648, 16.419], [6.33, 2.89, 24.592], [-0.074, 8.14, 24.167], [2.967, 2.275, 16.427], [2.515, 9.892, 23.079], [3.886, 9.892, 24.551], [7.408, 7.89, 11.504], [1.071, 9.89, 24.6], [4.566, 5.551, 20.348], [1.364, 9.839, 16.209], [9.321, 1.234, 20.414], [2.821, 10.007, 20.949], [9.133, 6.39, 24.534], [3.886, 6.391, 24.556], [2.544, 6.263, 20.957], [2.468, 8.182, 20.128], [5.546, 9.606, 17.302], [4.484, 1.085, 17.059], [0.44, 0.64, 19.531], [8.737, 4.578, 20.393], [7.763, 2.89, 23.059], [6.458, 2.57, 19.226], [1.399, 1.141, 22.784], [9.174, 4.637, 22.581], [-0.195, 1.632, 16.149], [1.401, 8.143, 22.786], [3.925, 4.644, 22.596], [-0.176, 5.706, 19.917], [9.13, 9.895, 24.533], [6.646, 1.138, 22.781], [8.338, 1.392, 18.647], [3.699, 1.242, 20.33], [8.233, 9.767, 20.786], [3.184, 0.34, 18.491], [-0.512, 6.931, 13.216], [8.349, 1.188, 14.439], [-0.24, 3.133, 20.462], [8.402, 3.459, 16.233], [0.818, 7.831, 14.552], [4.992, 4.609, 16.709], [6.496, 5.594, 17.186], [8.815, 9.86, 16.468], [-0.47, 4.07, 15.585], [8.815, 7.987, 16.801], [1.25, 1.114, 17.666], [4.436, 2.47, 18.689], [6.066, 8.974, 19.408], [3.683, 8.007, 15.496], [6.182, 7.247, 16.262], [7.503, 2.909, 12.561], [7.918, 6.408, 20.947], [7.641, 4.182, 18.762], [5.266, 8.947, 15.426], [5.78, 6.288, 18.793], [0.529, 8.424, 20.186], [0.09, 10.142, 14.537]]}, "run_times": ["melt and quench of 2 cells with the learned potential PET-MAD, 64 runs (168 atoms): 3,313 to 7,117 s each on 4 vCPUs (AMD EPYC).", "r²SCAN relaxation, 127 runs (168 atoms): 425 to 18,325 s each on 16 vCPUs (AMD EPYC, Intel Xeon).", "HSE06 single point, 4 runs (168 atoms): 764 to 3,109 s each on 16 vCPUs (AMD EPYC, Intel Xeon)."]}